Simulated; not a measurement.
{"formula": "Ca2SiO4", "space_group": "P2_1/m", "property": "band gap", "method": {"name": "HSE06, without phonons or spin–orbit coupling, but for the values that name the coupling", "program": "dft"}, "notes": ["Coordinates of k are in the reciprocal axes of the conventional cell."], "values": {"band_gap_eV": 6.45, "gap_type": "direct", "valence_top_at": "Γ", "conduction_bottom_at": "Γ", "least_direct_gap_eV": 6.45, "band_gap_with_spin_orbit_eV": 6.45}, "structure": {"cell": {"a": 5.363, "b": 5.573, "c": 6.421, "beta": 108.7}, "sites": [["Ca", "2e", 0.1833, 0.25, 0.0307], ["Ca", "2e", 0.2875, 0.25, 0.5707], ["Si", "2e", 0.7453, 0.25, 0.1982], ["O", "2e", 0.5482, 0.25, 0.3452], ["O", "2e", 0.5787, 0.25, 0.9368], ["O", "4f", 0.0513, 0.5217, 0.7463]], "relaxed_in": "r²SCAN", "starting_structure": "a calculated one from the Open Quantum Materials Database"}, "ground_state": {"method": "r²SCAN", "program": "dft", "energy_above_hull_meV_per_atom": 77, "band_gap_eV": 5.44, "magnetic_order": "none"}, "notes_on_the_results": {"notes": ["The valence bands are as high at the zone-boundary point k = (0.5, 0, −0.5), to within 0.01 eV.", "Spin–orbit coupling doesn't change the gap in r²SCAN on this structure, and so is taken not to change HSE06's.", "The remaining notes are on the crystal's structure and ground state.", "The crystal lies 77 meV per atom above another structure of this formula, a measured one (COD 9014595) in space group Pnma."], "on_the_method": {"known_error": "In our tests on 19 crystals other than halides to which it gave over 6 eV, HSE06 missed the measured gap, mostly an edge of absorption, by 0.65 eV on average, and was usually too narrow."}}, "run_times": {"this_property": ["HSE06 single point with band energies (14 atoms, 30 k-points, bands at 6 k-points): 10 s on 16 vCPUs (AMD EPYC).", "r²SCAN+SOC single point with band energies (14 atoms, 48 k-points, with a search for the band edges over many further k-points): 9 s on 16 vCPUs (AMD EPYC).", "Together these used 5.1 vCPU-minutes.", "Of these, the runs added for a study of the band edges with spin–orbit coupling (methods run: r²SCAN+SOC) used 2.4 vCPU-minutes.", "A calculation may also rest on runs that weren't added for it."]}}